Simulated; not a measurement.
{"material": "amorphous Sb₄₇Ge₁₅Te₃₈", "nominal_atomic_percent": {"Ge": 15.0, "Sb": 47.0, "Te": 38.0}, "how_its_cells_were_made": "A learned potential (a NEP) cooled 6 melts of about 100 atoms (starting temperature 1200 K) at 0.7 to 6.3 K/ps, under 0.3 GPa, and another, PET-MAD, annealed them. VASP, in r²SCAN+rVV10 without spin, then relaxed each glass's atoms and volume at 0 K. The melts were cooled under a load, which was chosen to bring six trial glasses near their measured densities. So fast a quench leaves more disorder than a real glass has, and the composition may really crystallise or unmix.", "cell": "Number 5 of 6. One cell's values scatter about the glass's.", "atoms_in_the_cell": {"Ge": 15, "Sb": 46, "Te": 37}, "structure": {"method": "A learned potential's quench, last relaxed in r²SCAN+rVV10 by our DFT code.", "cubic_cell_side_angstrom": 14.758, "positions_angstrom": {"Ge": [[8.02, 13.88, 11.15], [0.6, 14.12, 6.87], [11.9, 0.56, 5.37], [5.32, 7.96, 7.11], [13.33, 11.8, 4.22], [4.77, 11.33, 3.65], [10.86, 7.21, 6.38], [9.59, 13.77, 9.16], [6.56, 10.07, 6.43], [1.27, 2.25, 0.97], [4.34, 0.07, 1.73], [13.53, 5.67, 11.59], [5.7, 13.28, 10.69], [13.68, 3.79, 6.23], [14.74, 7.61, 4.64]], "Sb": [[14.22, 8.8, 7.07], [7.7, 3.12, 8.1], [1.43, 5.54, 8.45], [13.26, 6.01, 0.43], [4.88, 0.59, 6.7], [4.03, 4.35, 8.98], [4.13, 12.96, 12.83], [5.28, 3.5, 6.52], [1.81, 1.76, 6.69], [3.25, 10.15, 11.85], [11.43, 3.54, 14.23], [11.84, 7.52, 12.72], [9.66, 4.75, 11.94], [11.65, 7.86, 2.19], [2.82, 2.44, 13.49], [7.64, 0.26, 7.58], [14.53, 4.18, 2.32], [4.94, 7.1, 0.71], [4.45, 6.66, 4.93], [10.09, 6.38, 9.5], [8.49, 6.76, 13.6], [5.06, 7.54, 11.43], [7.26, 9.4, 11.84], [6.19, 6.29, 9.06], [1.94, 0.01, 12.15], [0.82, 13.08, 14.2], [5.21, 0.94, 14.11], [5.86, 10.82, 9.7], [6.93, 6.9, 3.36], [6.17, 13.94, 3.43], [1.89, 10.3, 6.33], [12.29, 11.68, 0.59], [7.76, 1.86, 4.15], [1.1, 7.17, 14.55], [8.38, 1.54, 12.21], [3.49, 9.47, 14.66], [6.23, 2.64, 10.55], [5.93, 5.45, 13.32], [12.52, 0.31, 11.52], [7.04, 3.03, 0.34], [0.6, 9.36, 10.83], [10.08, 3.94, 4.2], [4.36, 0.57, 9.57], [12.33, 10.88, 6.53], [9.0, 1.28, 1.62], [0.04, 2.89, 8.61]], "Te": [[11.05, 2.82, 6.63], [1.95, 12.59, 8.62], [12.14, 2.54, 2.37], [14.66, 12.13, 10.42], [7.84, 13.5, 1.21], [14.28, 0.31, 0.86], [10.42, 9.44, 4.99], [6.01, 4.06, 2.81], [11.0, 8.88, 10.34], [6.24, 10.38, 14.32], [0.9, 13.01, 4.49], [11.52, 13.16, 2.92], [12.75, 5.46, 9.09], [8.34, 10.82, 8.21], [3.01, 8.5, 8.2], [1.32, 5.42, 5.62], [13.79, 3.25, 12.65], [8.46, 6.0, 5.77], [2.91, 1.78, 2.99], [7.22, 10.13, 3.89], [14.54, 1.84, 4.58], [10.42, 1.63, 10.08], [12.49, 5.9, 4.52], [9.24, 12.18, 12.79], [9.18, 14.21, 5.36], [9.56, 5.87, 1.37], [11.45, 12.31, 11.1], [12.89, 14.21, 7.7], [14.05, 10.12, 2.29], [2.73, 5.43, 1.36], [13.88, 9.51, 13.23], [1.38, 6.26, 11.79], [4.75, 11.97, 6.34], [2.98, 8.92, 3.87], [2.93, 12.62, 1.33], [11.0, 0.55, 13.85], [10.27, 9.74, 0.48]]}}, "density": {"method": "The volume that VASP's r²SCAN+rVV10 gave after the learned potential's quench.", "known_error": "It was about 4% under the measured density in 32 chalcogenide glasses and films.", "g_per_cm3": 5.9}, "thermal_conductivity": {"method": "Calculated by the harmonic theory of Allen and Feldman, in r²SCAN+rVV10 without spin, by our plane-wave PAW DFT code. That relaxed the cell's atoms again at its volume, to 0.003 eV/Å, and found its force constants by perturbation theory, at 300 eV and Γ. They were interpolated to 4×4×4 wavevectors. The long-ranged forces of the Born charges are left out in this cell, where the filled and empty levels at that k-point, which may be a defect's, lie within 0.5 eV, and the levels there are smeared by 0.05 eV. A mode's diffusivity sums its couplings to the others by the heat flux, and we gave that sum's delta function a Gaussian's standard deviation of 0.3 meV, which is four spacings of the lower half of the modes. The modes have Bose–Einstein statistics, and the structure is frozen at every temperature. Anharmonicity, the long free paths of sound waves, any electrons' heat and a film's interfaces are left out.", "known_error": "It usually reads low, and it failed its check on changes. For about 35 chalcogenide glasses and films at room temperature, it gave a median of about 0.75 of the measured value, and 0.6 to 1.15 for eight in ten. Most bulk selenides read about 0.7, as did Ge₂Sb₂Te₅, the best-measured film, while one laboratory's films and two Te-rich glasses mostly read high. It followed the changes among bulk Ge–Ga–Se glasses, but among like tellurides it did worse than assuming none. Other temperatures are unchecked, and many such glasses soften or crystallise below 600 K.", "at_300_k_w_per_m_k": 0.155, "along_x_y_and_z_at_300_k_w_per_m_k": [0.16, 0.174, 0.13], "by_temperature_w_per_m_k": {"100 K": 0.146, "150 K": 0.151, "200 K": 0.153, "250 K": 0.154, "300 K": 0.155, "400 K": 0.155, "500 K": 0.156, "600 K": 0.156}}, "notes_on_the_results": {"remarks": ["3 of the 6 melts showed Bragg peaks at first, and ended amorphous only when cooled again, faster."]}, "run_times": ["r²SCAN+rVV10 relaxation, perturbation theory and Allen–Feldman sums in our DFT code (98 atoms): 1,040 s on 16 vCPUs (AMD EPYC)."]}